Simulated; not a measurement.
{"formula": "ZnO2", "space_group": "Pa-3", "property": "dielectric response", "method": {"name": "r²SCAN perturbation theory, at 0 K", "program": "dft", "known_error": "In our tests against measurements, in r²SCAN, electronic permittivities of main-group and closed-shell compounds were typically 4% too high (65 crystals), and static ones under 20 were 4% off (85, mostly measured at room temperature)."}, "notes": ["The indices and the reflectance, at normal incidence, hold well below the gap and above the vibrations, and the polarisability is by Clausius and Mossotti's relation.", "Tensors have x along a and y in the plane of a and b, and a Born tensor is that of the atom at its site's listed position, with a row for each direction of the field.", "The listed frequencies are harmonic, at Γ and transverse, with each degenerate set given once. Stability away from Γ wasn't calculated.", "The remaining notes are on the crystal's structure and ground state.", "The gap in r²SCAN is typically 20 to 30% too narrow, by our tests."], "caution": "The crystal's structure or ground state is in some doubt; see the notes after the results.", "values": {"static_permittivity": 9.9, "electronic_permittivity": 3.79, "ionic_permittivity": 6.1, "refractive_index": 1.95, "principal_refractive_indices": [1.947, 1.947, 1.947], "birefringence": 0.0, "reflectance_below_the_gap": 0.103, "electronic_polarisability_Å3_per_formula_unit": 3.33, "static_permittivity_tensor": [[9.9, 0, 0], [0, 9.9, 0], [0, 0, 9.9]], "electronic_permittivity_tensor": [[3.79, 0, 0], [0, 3.79, 0], [0, 0, 3.79]], "born_charges_e": [{"site": "Zn", "mean": 2.34, "tensor": [[2.34, 0.12, -0.1], [-0.1, 2.34, 0.12], [0.12, -0.1, 2.34]]}, {"site": "O", "mean": -1.17, "tensor": [[-1.17, 0.12, 0.13], [0.13, -1.17, 0.12], [0.12, 0.13, -1.17]]}], "infrared_active_frequencies_cm-1": [132, 196, 263, 340, 421], "permittivity_that_each_adds": [0.2, 0.2, 5.06, 0.56, 0.1], "other_optical_frequencies_cm-1": [132, 147, 301, 365, 395, 411, 468, 881, 882], "highest_polar_longitudinal_frequency_cm-1": 457}, "structure": {"cell": {"a": 4.873}, "sites": [["Zn", "4a", 0, 0, 0], ["O", "8c", 0.4122, 0.4122, 0.4122]], "relaxed_in": "r²SCAN", "starting_structure": "a calculated one from the Materials Project"}, "ground_state": {"method": "r²SCAN", "program": "dft", "energy_above_hull_meV_per_atom": 213, "magnetic_order": "none"}, "notes_on_the_results": {"notes": ["Of the 6.10 that the ions add to the mean permittivity, 5.06 comes from the vibration at 263 cm⁻¹ (kinetic energy 63% O and 37% Zn) and 0.56 from that at 340 cm⁻¹ (89% O and 11% Zn). The lowest vibration that adds 0.1 or more is at 132 cm⁻¹ (88% Zn and 12% O), and adds 0.20. The polar vibrations' mean frequency, weighted by what each adds and taken over inverse squares, is 254 cm⁻¹.", "The lowest optical vibration's kinetic energy is 89% Zn and 11% O, and the highest one's 100% O.", "The structure's symmetry forbids piezoelectricity.", "The remaining notes are on the crystal's structure and ground state.", "Learned potentials relaxed some other structures of this formula and put them higher, and DFT didn't calculate them, so one may still be lower."]}, "run_times": {"this_property": ["r²SCAN DFPT Γ-point phonons, permittivity and Born charges with their ground state (12 atoms, 5×5×5 k-mesh): 26 s on 16 vCPUs (AMD EPYC)."]}}